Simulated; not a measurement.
{"formula": "Ba5Bi2O10", "space_group": "Cc", "property": "point defect", "of": {"defect": "K on Ba's site", "site": ["Ba", "4a", 0.0226, 0.3175, 0.8951]}, "method": {"name": "r²SCAN supercell at one k-point, searched from several starting structures in PBEsol, corrected for its size, and set against HSE06's band edges", "program": "VASP 6.6.1, with our DFT code for the band edges and the permittivity, and pydefect 0.10.1 for the correction", "known_error": "Twenty-four acceptors' levels were 0.26 eV from measured ones on average, and mostly too deep; formation energies were 0.5 eV off for Schottky and Frenkel pairs, nearly all in halides, and a like calculation of neutral oxygen vacancies was 0.8 eV off."}, "notes": ["Only the nearest neighbours are listed, so longer bonds may be left out.", "The remaining notes are on the crystal's structure and ground state.", "The gap in r²SCAN is typically 20 to 30% too narrow, by our tests."], "caution": "Some of these results are doubtful; see the notes after them.", "structure": {"cell": {"a": 6.254, "b": 10.869, "c": 18.474, "beta": 88.55}, "sites": [["Ba", "4a", 0, 0.0088, 0], ["Ba", "4a", 0.0223, 0.0145, 0.7442], ["Ba", "4a", 0.0226, 0.3175, 0.8951], ["Ba", "4a", 0.0475, 0.3409, 0.3507], ["Ba", "4a", 0.505, 0.1685, 0.6235], ["Bi", "4a", 0.0241, 0.3473, 0.7042], ["Bi", "4a", 0.4951, 0.1716, 0.0416], ["O", "4a", 0.0899, 0.4811, 0.2439], ["O", "4a", 0.182, 0.2136, 0.4779], ["O", "4a", 0.2532, 0.3829, 0.6112], ["O", "4a", 0.2119, 0.2353, 0.0032], ["O", "4a", 0.2562, 0.2541, 0.7586], ["O", "4a", 0.2699, 0.1843, 0.2745], ["O", "4a", 0.3157, 0.067, 0.1256], ["O", "4a", 0.4463, 0.4184, 0.3729], ["O", "4a", 0.5182, 0.0174, 0.9781], ["O", "4a", 0.4655, 0.3077, 0.132]], "relaxed_in": "r²SCAN", "starting_structure": "a guess, made by putting other elements into another crystal's structure, and relaxing or resizing it with learned potentials"}, "values": {"stable_charges": null, "transition_levels": null, "formation_energy_with_fermi_level_at_valence_band_top_eV": null, "formation_energy_with_fermi_level_in_mid_gap_eV": null}, "ground_state": {"method": "r²SCAN", "program": "our DFT code", "energy_above_hull_meV_per_atom": 5, "magnetic_order": "none"}, "notes_on_the_results": {"notes": ["Charges from +3 to −1 were calculated, in a supercell of 102 atoms whose images lie 10.8 Å apart. There, at one mean-value k-point, away from Γ, VASP relaxed 23 defect structures with PBEsol, and then, with r²SCAN, the best at each charge that the defect held. A relaxation stops, often at its first step in the second functional, once it is predicted to gain under 4 meV more in the first or 8 meV in the second, and that gain is counted. One that runs out of steps may have up to 50 meV left. The size correction (after Kumagai and Oba) uses a static permittivity of 18 to 23 by axis. Of three sites it is on the one that is lowest at a charge of −1, by 0.17 and 0.38 eV in PBEsol. Its other charges were started only there, and on another site its levels may differ. Of the five sites that Ba has, only three were calculated.", "The band edges are HSE06's, by our DFT code, 2.8 eV apart. Aligned by the mean electrostatic potential, HSE06's valence-band top lies 0.71 eV below r²SCAN's, and its conduction-band bottom 0.28 eV above r²SCAN's, whose gap is 1.80 eV with the supercell's settings. These values leave out spin–orbit coupling, which widens the ground state's gap by 0.02 eV. Unless it is said below, a deep level stays put while those edges move, so its depth changes by that edge's shift.", "The defect's levels aren't settled, since at a charge of +3, +2 and +1 a run didn't finish or didn't settle.", "The study goes on without counting those runs of the defect, so none of the numbers below is settled. That leaves no calculated state at a charge of +3, though one there may be stable. It may lie far lower, so any formation energy below may be far too high, and any charge beyond those that were calculated is a guess. As the Fermi level rises through the gap, the defect's charge goes from +2 to −1. (+2/−1) lies 0.96 eV above the valence-band top and 1.82 eV below the conduction-band bottom. It takes more than one electron at once, but there the charge +1 lies 0.05 eV higher and 0 lies 0.02 eV higher with its hole self-trapped (and its self-interaction taken out), so near that a negative U isn't shown. A missing state could only deepen the acceptor level.", "At a charge of −1, it has 6 O at 2.53 to 3.04 Å, where Ba had 6 O at 2.51 to 2.97 Å. At a charge of +2, with one unpaired electron and 85% of the atoms' spin on one O, it has 5 O at 2.60 to 2.80 Å, where Ba had 6 O at 2.51 to 2.97 Å (of which 1 O is now 3.19 Å away), and one O atom has moved 1.7 Å off its site, and two O have formed a bond of 1.50 Å.", "Formation energy, not settled: 1.31 eV with the Fermi level in mid-gap (−0.19 eV at the valence-band top and −0.09 eV at the conduction-band bottom), with chemical potentials, counted from the elements at 0 K, of −2.59 eV for K and −4.49 eV for Ba, in equilibrium with solid BaO from the Materials Project, solid Ba₄Bi₂O₉ (structure by analogy), solid Ba₂BiO₄ (structure by analogy) and solid KBa₃BiO₆ (structure by analogy). By these energies the crystal can't form from O₂ at 1000 K and 1 bar (−1.10 eV for O), so, of the growths that its competing phases allow, the one that needs the least of that gas is taken, whether or not it is the best. Where the energy is below zero, the defect would form until it had moved the Fermi level. These energies put the crystal 5 meV per atom above its competing phases of other formulas, which is within the functional's error, so it is taken as level with them, which narrows the chemical potentials' range or fixes them.", "At a charge of 0 the defect can capture an electron from the conduction-band bottom, which frees 1.85 eV. Its luminescence isn't settled, since its levels aren't, so these numbers are only for information. The atoms then move, by 4.2 amu^½ Å in mass-weighted distance, and give 0.62 eV to phonons, so the emission peaks at 1.22 eV. Of that relaxation, 0.21 eV is the correction for the cell's size, mostly for the ions' polarisation beyond it. The motion and its forces are only those within the cell. By the forces that set off that motion, the phonons' mean energy is 31 meV, and so the Huang–Rhys factor is 20. That makes the band 0.33 eV wide at half its height in the cold, and 0.45 eV at 300 K. The two states' parabolas cross 0.60 eV up, which is the classical barrier to capture without light. Any error in HSE06's gap passes into these energies. This capture is at the level (0/−1), 0.94 eV above the valence-band top and 1.85 eV below the conduction-band bottom. That isn't among the levels above, since the state at a charge of 0 misses being stable by 0.02 eV where it comes nearest. In that state the hole traps itself. 81% of its orbital is on one O, with 6% on one Ba nearby. The O's 3 bonds to Ba, of 2.47 to 2.57 Å, lengthen by between 0.12 and 0.17 Å, and its bond to K, of 3.04 Å, lengthens by 0.05 Å.", "At a charge of +3, +2 and +1 at least one starting structure didn't settle, or rearranged the whole cell, and is left out.", "The remaining notes are on the crystal's structure and ground state.", "The crystal's relaxation moved far from the starting structure."]}, "run_times": {"this_property": ["Our DFT code, r²SCAN single point (34 atoms, 16 k-points): 43 s on 4 vCPUs (Intel Xeon).", "Our DFT code, HSE06 single point with band energies (34 atoms, 16 k-points, bands at 1 k-point): 4.3 min on 32 vCPUs (Intel Xeon).", "Our DFT code, r²SCAN single point with band energies (34 atoms, 30 k-points, bands at 4 k-points): 26 s on 16 vCPUs (Intel Xeon).", "Our DFT code, r²SCAN DFPT Γ-point phonons, permittivity and Born charges with their ground state (34 atoms, 30 k-points, further k-points of its own for the field's response): 3.1 min on 16 vCPUs (AMD EPYC).", "pydefect, finite-size charge corrections, 25 runs: 2 to 7 s each on 4 vCPUs, summing to 76 s.", "Its runs, timed or not, include those on the perfect crystal, and any on an element, but not those behind its hull of competing phases."]}}